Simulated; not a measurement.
{"formula": "KEuGe2O6", "space_group": "C2/c", "property": "a calculation that gave no result", "of": {"calculation": "magnetocrystalline anisotropy", "settings": {"functional": "r2SCAN", "self-consistent": true}}, "method": {"name": "magnetocrystalline anisotropy, for the crystal as relaxed in r²SCAN", "program": "dft"}, "notes": ["The remaining notes are on the crystal's structure and ground state.", "r²SCAN puts Eu's filled 4f levels too high, which narrows the gap of a compound of divalent Eu or closes it, and its volume can be 5% too small. It also binds trivalent Eu too weakly, by about 0.6 eV for each Eu atom beyond its usual error, in our test against measurement.", "Beside the open 4f shell of trivalent Ce, Eu or Yb, the gap in r²SCAN usually opens at the 4f levels, and was 4 to 8 times too narrow in our tests on five oxides.", "r²SCAN can choose the wrong magnetic order, or give one to a crystal that really has none."], "caution": "The crystal's structure or ground state is in some doubt; see the notes after the results.", "structure": {"cell": {"a": 8.672, "b": 10.925, "c": 19.268, "beta": 102.25}, "sites": [["K", "4e", 0, 0.1052, 0.25], ["K", "8f", 0.1828, 0.3951, 0.5743], ["Eu", "4e", 0, 0.6423, 0.25], ["Eu", "8f", 0.1797, 0.2082, 0.0822], ["Ge", "8f", 0.0269, 0.0887, 0.5931], ["Ge", "8f", 0.1136, 0.4194, 0.3928], ["Ge", "8f", 0.2343, 0.3669, 0.2592], ["O", "8f", -0.0031, 0.0664, 0.3976], ["O", "8f", 0.0228, 0.3745, 0.06], ["O", "8f", 0.0742, 0.1546, 0.6808], ["O", "8f", 0.104, 0.326, 0.3162], ["O", "8f", 0.1088, 0.4254, 0.8717], ["O", "8f", 0.1313, 0.1671, 0.9573], ["O", "8f", 0.1948, 0.1176, 0.5553], ["O", "8f", 0.1936, 0.4894, 0.7243], ["O", "8f", 0.2467, 0.2511, 0.7979]], "relaxed_in": "r²SCAN", "starting_structure": "a measured one from the Crystallography Open Database"}, "ground_state": {"method": "r²SCAN", "program": "dft", "energy_above_hull_meV_per_atom": 0, "magnetic_order": "ferromagnetic", "kind_of_order_is_decided_in_this_method": false}, "notes_on_the_results": {"notes": ["The anisotropy is not settled, since the spins' response to spin–orbit coupling comes out unstable. An unstable response may be the method's fault, or the calculated collinear order may be no minimum.", "The remaining notes are on the crystal's structure and ground state.", "Its Eu has a moment of about 6 μB, which marks it as trivalent, or nearly so. The real trivalent ion has no moment in its ground state, since its orbital moment, which is left out here, cancels its spin. r²SCAN also puts its one empty majority-spin 4f level at or just above the Fermi level, which closes any real gap or makes it far too narrow.", "The magnetic order is undecided, since the lowest states are too close to rank with confidence.", "The gap depends on the order: in r²SCAN and on the same k-points, another state, with opposed spins and no net moment, has a gap that is 0.08 eV wider."]}, "run_times": {"this_calculation": ["r²SCAN single point with force-theorem magnetic anisotropy, stopped by an error, 3 runs (60 atoms, 18 k-points, spin-polarised): 5.8 to 15 min each on 16 vCPUs (AMD EPYC), summing to 33 min."]}}